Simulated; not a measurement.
{"step": "RhF6* → RhF5* + F*", "covered_by": "C2H5*, 4 in the cell, or 4.0 a nm²", "face": "RhAl(110)", "about": "Part of a network of reactions for the thermal atomic layer deposition of RhAl on itself. The slab was cut from the crystal at rev-vdW-DF2's lattice (a = 2.990 Å), and is 6.4 Å thick, with its lowest 50% of atoms held and Al and Rh outermost. In rev-vdW-DF2 it had the lowest surface energy of 8 endings of 5 low-index faces that aren't polar, each in its smallest cell, at chemical potentials midway between those of the film's equilibria with its two neighbouring solids. In rev-vdW-DF2's tests of this slab with Cl, CO and an adatom, a finer k-mesh than the energies' moved an energy of adsorption by up to 0.04 eV (2.3%), a wider cell (where the site was the same) by 0.009 eV (0.5%), and more held layers by 0.06 eV (3.7%), where the percentages are of those energies' mean size.", "method": "Plane-wave PAW DFT in our DFT code. rev-vdW-DF2 made the structures and vibrations, from starts that learned potentials proposed, and r²SCAN+rVV10, optB88-vdW and RPBE are single points on those structures. optB88-vdW is close kin to rev-vdW-DF2, so their agreement shows little. RPBE has no dispersion, so it binds large fragments too weakly, to the slab and to each other. A star marks what is adsorbed. Energies are electronic, with no zero-point energy unless they say so. PET-MAD ran with D3 dispersion. The slab is Al32Rh32, with its lowest 32 atoms held, in a cell of 1.01 nm² by 25 Å, with a dipole correction. Its k-mesh is 2×2 shifted for structures and 3×3 for energies, which are extrapolated from a Gaussian smearing of 0.2 eV. Each energy had a search for lower electronic states. rev-vdW-DF2's also tested for a magnet, and the other methods have spin only where it found one. In a bond or a structure the slab's atoms are marked (s) and the layer's (l), and z is from the slab's highest atom under the layer alone. Atoms count as bonded within 1.22 times the sum of their covalent radii plus 0.1 Å, and hollows of different stacking aren't told apart. Wavenumbers are with the slab held still, so by the reduced mass the stretch of a bond to one of its atoms is too low, by up to about half where that atom is much the lighter. The layer is held still too, so the stretch of a heavy atom's bond to one of its light atoms can be several times too low. The layer's copies are spectators, and whatever the equation names is added to them. Every structure has that same count, which stay whole on the slab but are arranged anew, and its energy is taken against the layer alone, as its own search arranged it, which needn't be the lowest way. What is added can squeeze the spectators into the rest of a small cell, which can cost more than on a wide face at this coverage. Only a metal atom that is added, bare or in a complex, may bond to spectators, and not if one of its ligands is their like. Any other bond to one counts as another species, and so as another step. Whether such a layer would form, or last at a process's temperature, isn't tested here. Each reactant and product is at its lowest found, in a cell of its own with the whole layer. But RhF6* was sought by landing the free molecule, so a lower form may lie behind a barrier. A path may pass through such a form, and the values still count from the given one.", "the_layer_alone_in_rev-vdW-DF2": {"copies_by_their_bonds": {"C to 1 Rh": 4}}, "search": "The learned potential PET-MAD began 18 scans and 40 guesses with the bonds half made, tried tops in 112 further arrangements of the spectators, and refined the lowest. DFT tried 3 of its lowest paths, and a lower one may exist. Moves between sites, of the spectators too, are taken to be faster than the step.", "known_errors": ["Against 15 barriers of small molecules on Ru, Rh, Ir and NiAl, derived from measurements (three are those of functionals that match molecular beams, one of them RPBE), the mean absolute error was 0.41 eV (46% of the mean size) in rev-vdW-DF2, 0.50 (55%) in r²SCAN+rVV10, 0.35 (39%) in optB88-vdW and 0.16 (18%) in RPBE. On average rev-vdW-DF2 put the 7 from the gas 0.56 eV (77%) too low, the 5 splittings on the surface 0.29 eV (31%) too low and the 3 recombinations 0.28 eV (22%) too high. In rev-vdW-DF2, 29 differences between them of over 0.2 eV (0.87 on average) were 58% off, and 86% had the right sign. So rev-vdW-DF2 missed our pass mark (0.2 eV and 25%, with differences under 50% off and 85% right in sign). RPBE met it. Trends between faces are barely tested. No measured case had a halogen, a precursor or a large ligand, or was on Mo or a silicide.", "In all 26 whole reactions that were checked against tabulated enthalpies (of metal halides, carbonyls and RuO₄), all four methods put the way from the gaseous precursor to the film too far uphill, by a mean 1.6 to 1.9 eV a molecule (47% to 57% of the mean size). Their spread doesn't show this error, and how it's shared among the steps is unknown.", "That check is of clean faces. Among spectators only two values were checked, water's binding among O on Ru and CO's barrier to burning among O on Rh (with 0.44 of a layer, against the measured 0.5), and the mean absolute error was 0.18 eV (20% of the mean size) in rev-vdW-DF2, 0.33 (37%) in r²SCAN+rVV10, 0.18 (21%) in optB88-vdW and 0.27 (30%) in RPBE. These are too few for a pass.", "A lower arrangement may exist. A fragment that is no step's reactant has seldom had such a start.", "Of 161 random states and tops on covered faces, a search twice as long from another seed found one lower by over 0.1 eV for 29 (18%), by 1.12 eV at most, and only a higher one for 25. It found one for 1 of the 2 that had none.", "In 14 random cases with no spin in the narrower cells, VASP's r²SCAN+rVV10 gave the saddles' heights over their two ends within 0.008 eV of this program's on average (1.0% of their mean size), and 0.04 eV at worst."], "outcome": "The top is a saddle that was converged on DFT's forces, with a negative curvature along its mode. DFT relaxations from its two sides gave the structures before and after it. Those could stop at 0.05 eV/Å, so either may be a shelf and no true minimum.", "top_above_the_reactants_eV": {"covered": {"rev-vdW-DF2": 0.0, "r²SCAN+rVV10": -0.02, "optB88-vdW": 0.04, "RPBE": -0.06, "range": "0.10 eV, of values near zero (0.06 eV without RPBE)"}}, "top_above_the_free_molecule_eV": {"covered": {"rev-vdW-DF2": -6.78, "r²SCAN+rVV10": -7.56, "optB88-vdW": -7.14, "RPBE": -4.74, "range": "2.82 eV, 43% of their mean size (0.78 eV without RPBE)", "signs": "agree"}}, "rates": {"about": "By transition-state theory, at kT/h over the highest in free energy of the top and the two sides, with no tunnelling, diffusion or count of equivalent paths. Where two fragments meet, a constant is per site, and is to be multiplied by both coverages. The adsorbate's atoms vibrate harmonically on a rigid slab, with imaginary modes and those under 50 cm⁻¹ raised to that, which understates the entropy of what is loosely bound. They leave out the layer's own vibrations and the entropy of its arrangements. The products apart have no energy here, so no rise to them is counted.", "°C": [200, 300, 400], "forward": {"rev-vdW-DF2_zero_point_change_to_the_top_eV": -0.02, "rev-vdW-DF2_prefactor_over_the_top_at_300_°C_per_s": "6.1e+12", "log10_rate_constant_per_s": {"rev-vdW-DF2": [12.9, 12.9, 12.9], "r²SCAN+rVV10": [13.0, 13.1, 13.1], "optB88-vdW": [12.5, 12.6, 12.6], "RPBE": [13.0, 13.1, 13.1], "range": [0.5, 0.5, 0.5], "range_without_RPBE": [0.5, 0.5, 0.5]}}, "from_the_gas": {"about": "Of an ideal gas that is trapped at every collision, and then either leaves or takes this step, on 15 sites a nm². It assumes a free way to where the path begins, which may be a ready hole in the layer, so the real chance may be orders of magnitude lower.", "collisions_per_site_and_s_at_10_Pa": [5500.0, 5000.0, 4600.0], "log10_chance_per_collision_if_the_way_in_is_free": {"rev-vdW-DF2": [0.0, 0.0, 0.0], "r²SCAN+rVV10": [0.0, 0.0, 0.0], "optB88-vdW": [0.0, 0.0, 0.0], "RPBE": [0.0, 0.0, 0.0], "range": [0.0, 0.0, 0.0], "range_without_RPBE": [0.0, 0.0, 0.0]}}}, "in_rev-vdW-DF2": {"apart": {"RhF6*": "Rh to 1 Rh; F to 1 Al (×3)"}, "along_the_path": {"before": {"eV_against_the_top_on_the_structures_mesh": -0.05, "parting_Rh1–F2_Å": 2.29, "bonded": "Rh to 1 Rh; F to 1 Al (×3)"}, "top": {"eV_against_the_top_on_the_structures_mesh": 0.0, "parting_Rh1–F2_Å": 2.75, "bonded": "Rh to 1 Rh; F to 1 Al (×3)"}, "after": {"eV_against_the_top_on_the_structures_mesh": -0.53, "parting_Rh1–F2_Å": 3.37, "bonded": "Rh to 1 Al and 1 Rh; F to 1 Al and 1 Rh; F to 1 Al (×3)"}}, "at_the_top": {"bonds_to_the_slab_Å": {"Rh1–Rh(s)": [2.9], "F2–Al(s)": [1.76], "F3–Al(s)": [1.78], "F4–Al(s)": [1.77]}, "own_bonds_Å": {"Rh1–F3": 2.12, "Rh1–F4": 2.17, "Rh1–F5": 1.88, "Rh1–F6": 1.88, "Rh1–F7": 1.9}, "bader_charge_e": -2.57, "bader_charges_e": {"Rh1": 1.49, "F2": -0.84, "F3": -0.81, "F4": -0.82, "F5": -0.53, "F6": -0.49, "F7": -0.57}, "work_function_eV": {"the_layer_alone": 4.43, "with_it": 5.86}, "wavenumbers_cm-1": "47i 53 65 81 104 112 151 175 188 199 215 223 234 285 350 453 467 488 557 583 600", "to_the_nearest_spectators_Å": ["F7–H(l) 2.05", "F5–H(l) 2.17", "F4–H(l) 2.19"], "structure_Å": "Rh1 0.00 0.00 2.64; F2 -0.34 -2.50 1.57; F3 1.99 0.13 1.94; F4 -0.81 1.84 1.82; F5 0.66 -1.43 3.67; F6 0.62 1.36 3.79; F7 -1.80 -0.26 3.19; Rh(s) -0.39 -0.24 -0.22; Al(s) 0.57 -2.72 0.08; Al(s) 2.24 -0.27 0.22; Al(s) -1.20 2.17 0.13; H(l) -3.54 -0.33 2.11; H(l) 2.02 -2.64 2.48; H(l) -2.42 2.84 2.93"}}, "notes": ["On the clean face's lowest proposed path DFT found no saddle, as it only falls towards the products, so there is no top to compare.", "Where a top lies below the reactants or the products, the barrier is only the rise to the higher of those."], "doubts": ["The barrier to getting through the layer from the gas has no estimate here, and may be what limits this step.", "Some of these results are doubtful; see the notes after them."], "notes_on_the_results": {"doubts": ["In rev-vdW-DF2 1 of 5 starts of RhF6* didn't stay as they were. The lowest of those became RhF5* + F*, 0.57 eV below the given state, which may be short-lived.", "On PET-MAD 21 of 56 starts of RhF6* broke up, so it may split where it reaches the slab, as most of those starts put it in a ready hole in the layer. Its state is only the lowest that stayed whole."]}, "run_times": ["a search for a fragment's layers with the learned potential PET-MAD (148 atoms): 6,263 s on 16 vCPUs (AMD EPYC).", "anneals by molecular dynamics, and relaxations with a learned potential, and not DFT (92 atoms): 161 s on one shared H100.", "relaxations with a learned potential, and not DFT (92 atoms): 2 s on one shared H100.", "rev-vdW-DF2 relaxation of a slab in our DFT code, 5 runs (92 atoms): 83 to 203 s each on 16 vCPUs (AMD EPYC, Intel Xeon).", "rev-vdW-DF2 single point on a slab in our DFT code, with a search for lower electronic states, 3 runs (92 to 99 atoms): 28 to 442 s each on 16 vCPUs (Intel Xeon).", "a search for a fragment's poses with the learned potential PET-MAD (71 atoms): 1,091 s on 16 vCPUs (AMD EPYC).", "a search for a step's saddles with the learned potential PET-MAD, 2 runs (71 to 99 atoms): 720 to 1,943 s each on 16 vCPUs (AMD EPYC).", "a search for a fragment's poses among spectators with the learned potential PET-MAD (99 atoms): 510 s on 16 vCPUs (AMD EPYC).", "rev-vdW-DF2 search for a saddle and its ends in our DFT code, with the learned potential PET-MAD choosing the steps (99 atoms): 1,166 s on 16 vCPUs (Intel Xeon).", "r²SCAN+rVV10 single point on a slab in our DFT code, with a search for lower electronic states, 2 runs (92 to 99 atoms): 132 to 258 s each on 16 vCPUs (AMD EPYC, Intel Xeon).", "optB88-vdW single point on a slab in our DFT code, with a search for lower electronic states, 2 runs (92 to 99 atoms): 38 to 48 s each on 16 vCPUs (AMD EPYC).", "RPBE single point on a slab in our DFT code, with a search for lower electronic states, 2 runs (92 to 99 atoms): 42 to 62 s each on 16 vCPUs (AMD EPYC, Intel Xeon).", "rev-vdW-DF2 force constants of an adsorbate by finite differences in our DFT code, 2 runs (99 atoms): 364 to 402 s each on 16 vCPUs (Intel Xeon)."]}